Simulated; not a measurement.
{"formula": "K2Ca(SO4)2·H2O", "space_group": "P2_1/m", "property": "band gap", "method": {"name": "HSE06, without phonons or spin–orbit coupling, but for the values that name the coupling", "program": "dft"}, "structure": {"cell": {"a": 6.23, "b": 7.119, "c": 9.741, "beta": 103.94}, "sites": [["K", "4f", 0.1954, 0.0078, 0.3359], ["Ca", "2e", 0.3333, 0.25, 0.9673], ["H", "4f", 0.4038, 0.6397, 0.7518], ["S", "2e", 0.2665, 0.25, 0.6381], ["S", "2e", 0.8393, 0.25, 0.9886], ["O", "2e", 0.0182, 0.25, 0.1183], ["O", "2e", 0.0525, 0.25, 0.5314], ["O", "2e", 0.4499, 0.25, 0.5657], ["O", "2e", 0.5009, 0.25, 0.2231], ["O", "2e", 0.9427, 0.25, 0.8664], ["O", "4f", 0.2804, 0.0828, 0.7317], ["O", "4f", 0.3063, 0.5832, 0.0199]], "relaxed_in": "r²SCAN", "starting_structure": "a measured one from the Crystallography Open Database"}, "values": {"band_gap_eV": 7.45, "gap_type": "direct", "valence_top_at": "Γ", "conduction_bottom_at": "Γ", "least_direct_gap_eV": 7.45, "band_gap_with_spin_orbit_eV": 7.45}, "ground_state": {"method": "r²SCAN", "program": "dft", "energy_above_hull_meV_per_atom": 0, "band_gap_eV": 6.32, "magnetic_order": "none"}, "notes_on_the_results": {"notes": ["Spin–orbit coupling doesn't change the gap in r²SCAN on this structure, and so is taken not to change HSE06's."], "on_the_method": {"known_error": "In our tests on 19 crystals other than halides to which it gave over 6 eV, HSE06 missed the measured gap, mostly an edge of absorption, by 0.65 eV on average, and was usually too narrow."}}, "run_times": {"this_property": ["HSE06 single point with band energies (32 atoms, 12 k-points, bands at 6 k-points): 25 s on 16 vCPUs (AMD EPYC).", "r²SCAN+SOC single point with band energies (32 atoms, 24 k-points, with a search for the band edges over many further k-points): 32 s on 16 vCPUs (AMD EPYC).", "Together these used 15 vCPU-minutes.", "Of these, the runs added for a study of the band edges with spin–orbit coupling (methods run: r²SCAN+SOC) used 8.5 vCPU-minutes.", "A calculation may also rest on runs that weren't added for it."]}}